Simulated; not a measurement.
{"formula": "Cu2CdSiTeSe3", "space_group": "Cm", "property": "band gap under pressure", "method": {"name": "r²SCAN, from cells of slightly less and more volume with the shape and atoms relaxed, at 0 K", "program": "dft", "known_error": "In our tests of r²SCAN on nine mostly stiff crystals without moments, the gap's dE/d ln V was on average 1.0 eV from the measured one and its dE/dP 7 meV per GPa, though a soft crystal's error per GPa can be many times that."}, "notes": ["The slopes leave out spin–orbit coupling, which can change them.", "The remaining notes are on the crystal's structure and ground state.", "r²SCAN puts Cu's and Ag's filled d levels too high, so such a compound's gap is typically 0.6 to 1.1 eV too narrow, and can close."], "structure": {"cell": {"a": 8.287, "b": 8.237, "c": 6.878, "beta": 126.03}, "sites": [["Cu", "4b", 0, 0.2373, 0], ["Cd", "2a", 0.4943, 0, 0.4776], ["Si", "2a", 0.9767, 0, 0.4798], ["Te", "2a", 0.3524, 0, 0.7599], ["Se", "2a", 0.8913, 0, 0.7448], ["Se", "4b", 0.3576, 0.2779, 0.2237]], "relaxed_in": "r²SCAN", "starting_structure": "a calculated one from the Open Quantum Materials Database"}, "values": {"gap_slope_with_pressure_meV_per_GPa": 57.7, "gap_slope_with_log_volume_eV": -3.63, "least_direct_gap_slope_with_log_volume_eV": -3.63, "hydrostatic_bulk_modulus_GPa": 62.9}, "ground_state": {"method": "r²SCAN", "program": "dft", "energy_above_hull_meV_per_atom": 21, "band_gap_eV": 0.69, "band_gap_with_spin_orbit_eV": 0.63, "magnetic_order": "none"}, "notes_on_the_results": {"notes": ["With 2% less and more volume (steps of 0.02 in ln V), and the shape and atoms relaxed, the pressure changes by +1.32 and −1.20 GPa, which is a bulk modulus of 62.9 GPa. Each 1% of volume changes a by 0.30%, b by 0.31% and c by 0.37%, and the angles too.", "The r²SCAN gap changes by +73 meV when squeezed and by −72 meV when stretched, so dE/d ln V is −3.63 eV and dE/dP is 57.7 meV per GPa.", "The gap stays direct, so the least direct gap has nearly the same slope."]}, "run_times": {"this_property": ["r²SCAN relaxation in a fixed cell, 7 runs (8 atoms, 200 k-points): from 22 s (3 steps) to 53 s (6 steps) on 16 vCPUs, summing to 3.6 min.", "r²SCAN single point with band energies, 3 runs (8 atoms): from 28 s (120 k-points, bands at 59 k-points) to 33 s (128 k-points, bands at 73 k-points) on 4 vCPUs (AMD EPYC), summing to 92 s.", "Together these used 64 vCPU-minutes."]}}